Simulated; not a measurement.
{"subject": "A step of wet etching: the Si–O bond of Si(OPO(OH)₂)(OSiH₃)₂–OSiH₃, attacked in water by OH⁻, with 3 further water molecules", "context": "The cluster is a free molecule that stands for one site of SiO₂, with no lattice to hold it. The etchant is met in TMAH, KOH and ammonia baths. Clusters and etchants are crossed systematically, so this needn't be a workable etch, and one step's rate isn't a film's etch rate.", "cluster_smiles": "O=P(O)(O)O[Si:1](O[SiH3])(O[SiH3])[O:2][SiH3]", "etchant_smiles": "[OH-:3]", "numbered_atoms": "1 is the centre, 2 leaves it, and 3 or an atom like it attacks. Protons on N, O, S and halogens are free to move, so the names are of the starting forms.", "total_charge": -1, "method": {"search": "A learned potential (OrbMol-v2), with a correction for the solvent that we fitted to DFT, searched at random for the complexes, intermediates and saddles, with protons passing directly or by way of the other molecules. It kept only paths on which the named etchant breaks the named bond, though a water may bind the centre too, and which leave the cluster's other bonds whole. So an attack by another of the molecules, on another bond or on a capping group may be faster. Most of that search ran on a quicker network that we taught to copy the potential, which then refined the lowest. All structures are closed shells, so no path by way of radicals, or of the solid's own electrons and holes, was searched.", "structures_and_vibrations": "B3LYP-D4 in PySCF, in a C-PCM continuum of water with SMD's radii (but at least 2 Å for metals), then converged the lowest candidates, followed each saddle downhill to both its ends by relaxations in short steps, and gave the vibrations, by differences of its forces. Its basis is def2-SVP on H to F, and def2-TZVP on heavier atoms without the main groups' f functions, with diffuse functions on N, chalcogens and halogens. Every structure, vibration and energy here is from DFT or beyond. ", "energies": "Final energies are single points by PySCF, in the def2-TZVPD basis with density fitting, in SMD's continuum of water at 25 °C, with SMD18's radii for Br and I and at least 2 Å for each metal. Elements past Kr have def2's scalar-relativistic core potentials, and there is no other relativity, no spin–orbit coupling and no counterpoise correction. The second continuum is C-PCM, with 1.2 times the van der Waals radii (1.32 Å for H, and at least 2.4 Å for metals) and no surface tensions. The values in a vacuum are on the same structures. There most ions with two or more negative charges don't bind their last electrons, which only the basis holds in. CCSD(T) is a composite estimate of its basis limit in a vacuum, with ωB97M-V's solvation energy added: Hartree–Fock in quadruple zeta, MP2's correlation extrapolated from triple and quadruple zeta (both by PySCF), and Psi4's DLPNO-CCSD(T) less its local MP2 in triple zeta, with its normal cut-offs, but for a tight one on pairs and looser ones on triples. The bases are jun-cc-pV(n+d)Z for H, B to F and Al to Cl, cc-pwCVnZ for the d block, and aug-cc-pwCVnZ less its highest diffuse shell for the heavier p block, with core potentials from Cu on. The d block's outer cores and the heavier p block's d shells are correlated, and other cores are frozen. On 14 small reactions of ours, the local approximation was 0.014 eV (0.6% of their mean size) from canonical CCSD(T) on average, and at most 0.04 eV (3%), and bound every complex a little too weakly.", "charges_and_bond_orders": "Charges, Wiberg's bond orders (both in intrinsic atomic orbitals) and frontier levels are ωB97M-V's in SMD. Atoms are numbered by their lines in that point's own structure, and angles are in degrees.", "free_energies": "A free energy adds to each method's energy the zero-point and thermal terms of a rigid rotor and harmonic oscillator, with Grimme's free-rotor entropy for soft modes, at 1 mol/L. Each state is the lowest arrangement that was found for it, with no symmetry number or entropy of conformers, so values are for one bond. Changes of conformer and of hydrogen bonds, the moves of protons away from an intermediate's centre or within the reactants' and products' complexes, and a metal's uptake of water are all taken to be fast.", "barriers_and_rates": "The barrier is the largest rise in free energy along the path, from the separate reactants, their complex, or any intermediate that is reached before that rise's top. B3LYP-D4, with estimated thermal terms, judges which minima off the path are so reached. But where such a minimum seemed deep enough to raise the barrier, and its way in lay within about 30 kJ/mol of that top, ωB97M-V at 25 °C settles it for all methods. Every method's barrier is along the path that is lowest by ωB97M-V, which needn't be its own lowest. Rates are Eyring's, with no tunnelling or recrossing. The continuum is that of pure water at 25 °C at every temperature, which is a rough stand-in for a hot or concentrated bath, and its own entropy is counted in the energy. Bringing molecules together costs a gas's entropy here, so a barrier from the separate reactants probably grows too fast with temperature, by roughly 15 kJ/mol in 100 K, and these rates give no reliable activation energy."}, "known_errors": "These calculations missed their check against measurements, in every method. On 31 measured rates of molecules in water, ωB97M-V's barriers are 13 kJ/mol (17%) off on average, which is over a hundredfold in rate. It orders 49 of 53 clearly different pairs of molecules' rates rightly, but its differences are about as far off as the measured ones are large. Against 19 etch rates of Si, Ge and their compounds, each taken as one site's barrier, it's 27 kJ/mol (30%) off, and orders only 16 of 21 clear pairs rightly, so it doesn't predict selectivities. Its 22 activation energies are 30 kJ/mol (51%) too low on average. No molecule tested an oxidation, fluoride's attack on Si, or any bond of Si or Ge but Si–O, and nothing tested HfO₂, ZrO₂, a low-k film or any III–V compound but AlN. For Si–O bonds, ωB97M-V's barriers are 13 kJ/mol (19%) too high on average for four methylsiloxanes with H₃O⁺ and OH⁻, but 30 (30%) too low against six etch rates of silica. Water's own path also runs in such a bath, so a barrier above water's doesn't mean that this etchant slows the step. In our own tests, three new searches in place of the one, with an earlier and less thorough way of following them up, moved 102 barriers by 4 kJ/mol (6%) on average, 13 of them by over 10, and by at most 26. Converging and vibrating the structures again in a triple-zeta basis on every atom moved 21 smaller cases' barriers by 1.2 kJ/mol (1.4%) on average, and by at most 4. The forces leave out the grid's response. Adding it, on a finer grid, moved 34 structures' free energies by 0.3 kJ/mol on average (0.4% of a typical barrier), and by at most 3.", "separate_reactants": {"about": "The zero of every level is the cluster alone at 1 mol/L, and the etchant together with its waters at 1 mol/L, each in the continuum.", "cluster": {"centre": "Si6", "centre's_charge": 1.96, "centre's_neighbours": [{"atoms": "Si6–O11", "group": "O(Si), which leaves", "length_ang": 1.607, "bond_order": 0.76, "charge": -1.01, "hydrogen_bonds_accepted": 0}, {"atoms": "Si6–O5", "group": "O(P)", "length_ang": 1.663, "bond_order": 0.63, "charge": -0.97, "hydrogen_bonds_accepted": 0, "angle_from_the_leaving_atom": 109}, {"atoms": "Si6–O7", "group": "O(Si)", "length_ang": 1.601, "bond_order": 0.77, "charge": -1.01, "hydrogen_bonds_accepted": 0, "angle_from_the_leaving_atom": 110}, {"atoms": "Si6–O9", "group": "O(Si)", "length_ang": 1.608, "bond_order": 0.75, "charge": -1.01, "hydrogen_bonds_accepted": 0, "angle_from_the_leaving_atom": 112}], "highest_filled_eV": -11.178, "lowest_empty_eV": 0.63}, "etchant_with_its_waters": {"molecules": "OH⁻ + 3 H₂O", "highest_filled_eV": -9.85}}, "mechanism": "associative: the centre takes a new group, and the bond breaks afterwards", "lowest_path_found": [{"point": "the reactants' complex", "molecules": "Si₄H₁₀PO₇⁻ + 4 H₂O", "free_energy_at_25_C_kJ_per_mol": {"ωB97M-V": -81.0, "PBE0-D3(BJ)": -80.9, "r²SCAN-D4": -84.4, "LC-ωPBE-D3(BJ)": -74.5, "ωB97M-V in C-PCM": -82.4}, "energy_without_thermal_terms_by_ωB97M-V_kJ_per_mol": -161.9, "centre": "Si6", "centre's_charge": 1.93, "centre's_neighbours": [{"atoms": "Si6–O11", "group": "O(Si), which leaves", "length_ang": 1.624, "bond_order": 0.72, "charge": -1.01, "hydrogen_bonds_accepted": 1}, {"atoms": "Si6–O5", "group": "O(P)", "length_ang": 1.627, "bond_order": 0.72, "charge": -0.98, "hydrogen_bonds_accepted": 0, "angle_from_the_leaving_atom": 111}, {"atoms": "Si6–O7", "group": "O(Si)", "length_ang": 1.612, "bond_order": 0.75, "charge": -1.01, "hydrogen_bonds_accepted": 0, "angle_from_the_leaving_atom": 109}, {"atoms": "Si6–O9", "group": "O(Si)", "length_ang": 1.618, "bond_order": 0.74, "charge": -1.0, "hydrogen_bonds_accepted": 1, "angle_from_the_leaving_atom": 109}], "imaginary_modes_counted_as_real_per_cm": ["15i"]}, {"point": "saddle 1", "what": "Between the two ends of its descents, Si6–O13 forms and H17 moves from O13 to O3.", "unstable_mode_per_cm": "718i", "that_mode_mostly_changes": ["O13–H17", "O3–H17"], "free_energy_at_25_C_kJ_per_mol": {"ωB97M-V": -44.6, "PBE0-D3(BJ)": -47.0, "r²SCAN-D4": -55.0, "LC-ωPBE-D3(BJ)": -42.2, "ωB97M-V in C-PCM": -56.0}, "energy_without_thermal_terms_by_ωB97M-V_kJ_per_mol": -126.8, "centre": "Si6", "centre's_charge": 1.86, "centre's_neighbours": [{"atoms": "Si6–O11", "group": "O(Si), which leaves", "length_ang": 1.746, "bond_order": 0.55, "charge": -1.0, "hydrogen_bonds_accepted": 1}, {"atoms": "Si6–O5", "group": "O(P)", "length_ang": 1.691, "bond_order": 0.62, "charge": -0.98, "hydrogen_bonds_accepted": 0, "angle_from_the_leaving_atom": 90}, {"atoms": "Si6–O7", "group": "O(Si)", "length_ang": 1.663, "bond_order": 0.69, "charge": -1.01, "hydrogen_bonds_accepted": 0, "angle_from_the_leaving_atom": 93}, {"atoms": "Si6–O9", "group": "O(Si)", "length_ang": 1.66, "bond_order": 0.68, "charge": -1.0, "hydrogen_bonds_accepted": 0, "angle_from_the_leaving_atom": 91}, {"atoms": "Si6–O13", "group": "OH", "length_ang": 1.87, "bond_order": 0.46, "charge": -0.79, "hydrogen_bonds_accepted": 1, "angle_from_the_leaving_atom": 179}], "other_changing_bonds": [{"atoms": "O3–H17", "length_ang": 1.167, "bond_order": 0.46}, {"atoms": "O13–H17", "length_ang": 1.258, "bond_order": 0.37}]}, {"point": "intermediate 1", "what": "an adduct", "molecules": "Si₄H₁₂PO₈⁻ + 3 H₂O", "free_energy_at_25_C_kJ_per_mol": {"ωB97M-V": -61.2, "PBE0-D3(BJ)": -55.4, "r²SCAN-D4": -60.9, "LC-ωPBE-D3(BJ)": -55.6, "ωB97M-V in C-PCM": -68.3}, "energy_without_thermal_terms_by_ωB97M-V_kJ_per_mol": -149.8, "centre": "Si6", "centre's_charge": 1.86, "centre's_neighbours": [{"atoms": "Si6–O11", "group": "O(Si), which leaves", "length_ang": 1.66, "bond_order": 0.68, "charge": -1.01, "hydrogen_bonds_accepted": 0}, {"atoms": "Si6–O5", "group": "O(P)", "length_ang": 1.835, "bond_order": 0.46, "charge": -0.97, "hydrogen_bonds_accepted": 0, "angle_from_the_leaving_atom": 89}, {"atoms": "Si6–O7", "group": "O(Si)", "length_ang": 1.735, "bond_order": 0.57, "charge": -1.03, "hydrogen_bonds_accepted": 0, "angle_from_the_leaving_atom": 93}, {"atoms": "Si6–O9", "group": "O(Si)", "length_ang": 1.687, "bond_order": 0.64, "charge": -0.99, "hydrogen_bonds_accepted": 1, "angle_from_the_leaving_atom": 120}, {"atoms": "Si6–O13", "group": "OH", "length_ang": 1.689, "bond_order": 0.66, "charge": -0.85, "hydrogen_bonds_accepted": 2, "angle_from_the_leaving_atom": 121}]}, {"point": "saddle 2", "what": "Between the two ends of its descents, Si6–O11 breaks and H17 moves from O3 to O11.", "unstable_mode_per_cm": "694i", "that_mode_mostly_changes": ["O3–H17", "O11–H17"], "free_energy_at_25_C_kJ_per_mol": {"ωB97M-V": -36.6, "PBE0-D3(BJ)": -37.2, "r²SCAN-D4": -45.6, "LC-ωPBE-D3(BJ)": -33.1, "ωB97M-V in C-PCM": -43.0}, "energy_without_thermal_terms_by_ωB97M-V_kJ_per_mol": -121.5, "centre": "Si6", "centre's_charge": 1.86, "centre's_neighbours": [{"atoms": "Si6–O11", "group": "OH(Si), which leaves", "length_ang": 1.896, "bond_order": 0.41, "charge": -0.91, "hydrogen_bonds_accepted": 0}, {"atoms": "Si6–O5", "group": "O(P)", "length_ang": 1.705, "bond_order": 0.6, "charge": -0.97, "hydrogen_bonds_accepted": 0, "angle_from_the_leaving_atom": 87}, {"atoms": "Si6–O7", "group": "O(Si)", "length_ang": 1.714, "bond_order": 0.59, "charge": -1.02, "hydrogen_bonds_accepted": 0, "angle_from_the_leaving_atom": 177}, {"atoms": "Si6–O9", "group": "O(Si)", "length_ang": 1.662, "bond_order": 0.68, "charge": -1.0, "hydrogen_bonds_accepted": 0, "angle_from_the_leaving_atom": 85}, {"atoms": "Si6–O13", "group": "OH", "length_ang": 1.662, "bond_order": 0.72, "charge": -0.89, "hydrogen_bonds_accepted": 1, "angle_from_the_leaving_atom": 89}], "other_changing_bonds": [{"atoms": "O3–H17", "length_ang": 1.214, "bond_order": 0.41}, {"atoms": "O11–H17", "length_ang": 1.195, "bond_order": 0.42}]}, {"point": "the products' complex", "molecules": "Si₃H₈PO₇⁻ + SiH₄O + 3 H₂O", "free_energy_at_25_C_kJ_per_mol": {"ωB97M-V": -82.8, "PBE0-D3(BJ)": -83.6, "r²SCAN-D4": -87.0, "LC-ωPBE-D3(BJ)": -78.8, "ωB97M-V in C-PCM": -83.6}, "energy_without_thermal_terms_by_ωB97M-V_kJ_per_mol": -163.1, "centre": "Si6", "centre's_charge": 1.93, "centre's_neighbours": [{"atoms": "Si6–O11", "group": "OH(Si), which leaves", "length_ang": 4.22, "bond_order": 0, "charge": -0.91, "hydrogen_bonds_accepted": 1}, {"atoms": "Si6–O5", "group": "O(P)", "length_ang": 1.638, "bond_order": 0.69, "charge": -0.98, "hydrogen_bonds_accepted": 0}, {"atoms": "Si6–O7", "group": "O(Si)", "length_ang": 1.615, "bond_order": 0.74, "charge": -1.01, "hydrogen_bonds_accepted": 0}, {"atoms": "Si6–O9", "group": "O(Si)", "length_ang": 1.626, "bond_order": 0.72, "charge": -1.01, "hydrogen_bonds_accepted": 0}, {"atoms": "Si6–O15", "group": "OH", "length_ang": 1.617, "bond_order": 0.8, "charge": -0.93, "hydrogen_bonds_accepted": 0}]}], "barrier": {"at_25_C_kJ_per_mol": {"ωB97M-V": 44.3, "PBE0-D3(BJ)": 43.7, "r²SCAN-D4": 38.7, "ωB97M-V in C-PCM": 39.4}, "range_over_the_methods_kJ_per_mol": 5.6, "that_range_as_percent_of_ωB97M-V's_barrier": 13, "by_ωB97M-V_it_runs": "from the reactants' complex to saddle 2", "its_parts_by_ωB97M-V_kJ_per_mol": {"energy_in_a_vacuum": 16.8, "the_continuum": 23.6, "zero_point_energy": -6.8, "thermal_enthalpy": -6.1, "minus_T_times_entropy": 16.8}, "the_same_rise_by_the_structures'_B3LYP-D4_kJ_per_mol": 58.8}, "rates": [{"celsius": 25, "barrier_by_ωB97M-V_kJ_per_mol": 44.3, "log10_of_the_rate_per_second_with_1_mol_per_L_of_etchant": {"ωB97M-V": 5.0, "PBE0-D3(BJ)": 5.1, "r²SCAN-D4": 6.0, "LC-ωPBE-D3(BJ)": 5.6, "ωB97M-V in C-PCM": 5.9}, "log10_of_the_dilute_rate_constant_from_the_separate_reactants_by_ωB97M-V_L_per_mol_s": "so high that the reactants' meeting would limit it"}, {"celsius": 80, "barrier_by_ωB97M-V_kJ_per_mol": 46.6, "log10_of_the_rate_per_second_with_1_mol_per_L_of_etchant": {"ωB97M-V": 6.0, "PBE0-D3(BJ)": 6.1, "r²SCAN-D4": 6.8, "LC-ωPBE-D3(BJ)": 6.4, "ωB97M-V in C-PCM": 6.7}}], "another_path": {"mechanism": "associative: the centre takes a new group, and the bond breaks afterwards", "points": ["the reactants' complex", "saddle 1", "intermediate 1", {"point": "saddle 3", "what": "Between the two ends of its descents, H18 moves from O4 to O7.", "unstable_mode_per_cm": "594i", "that_mode_mostly_changes": ["O4–H18", "O7–H18"], "free_energy_at_25_C_kJ_per_mol": {"ωB97M-V": -41.2, "PBE0-D3(BJ)": -42.9, "r²SCAN-D4": -49.0, "LC-ωPBE-D3(BJ)": -39.7, "ωB97M-V in C-PCM": -46.6}, "energy_without_thermal_terms_by_ωB97M-V_kJ_per_mol": -117.6, "note": "By ωB97M-V, with the thermal terms, it lies under a neighbouring minimum, and so is no barrier from that side.", "centre": "Si6", "centre's_charge": 1.86, "centre's_neighbours": [{"atoms": "Si6–O11", "group": "O(Si), which leaves", "length_ang": 1.661, "bond_order": 0.68, "charge": -1.0, "hydrogen_bonds_accepted": 0}, {"atoms": "Si6–O5", "group": "O(P)", "length_ang": 1.695, "bond_order": 0.62, "charge": -0.97, "hydrogen_bonds_accepted": 0, "angle_from_the_leaving_atom": 122}, {"atoms": "Si6–O7", "group": "OH(Si)", "length_ang": 1.872, "bond_order": 0.42, "charge": -0.9, "hydrogen_bonds_accepted": 0, "angle_from_the_leaving_atom": 86}, {"atoms": "Si6–O9", "group": "O(Si)", "length_ang": 1.721, "bond_order": 0.59, "charge": -1.03, "hydrogen_bonds_accepted": 0, "angle_from_the_leaving_atom": 93}, {"atoms": "Si6–O13", "group": "OH", "length_ang": 1.676, "bond_order": 0.69, "charge": -0.88, "hydrogen_bonds_accepted": 1, "angle_from_the_leaving_atom": 121}], "other_changing_bonds": [{"atoms": "O4–H18", "length_ang": 1.23, "bond_order": 0.39}, {"atoms": "O7–H18", "length_ang": 1.177, "bond_order": 0.43}]}, {"point": "intermediate 2", "what": "an adduct", "molecules": "Si₄H₁₂PO₈⁻ + 3 H₂O", "free_energy_at_25_C_kJ_per_mol": {"ωB97M-V": -35.0, "PBE0-D3(BJ)": -34.1, "r²SCAN-D4": -38.2, "LC-ωPBE-D3(BJ)": -31.5, "ωB97M-V in C-PCM": -39.0}, "energy_without_thermal_terms_by_ωB97M-V_kJ_per_mol": -119.2, "note": "It's the same molecule as intermediate 3, but for its conformer and any protons away from the centre, with a like group named as the one that leaves. So no saddle need be crossed between them.", "centre": "Si6", "centre's_charge": 1.88, "centre's_neighbours": [{"atoms": "Si6–O11", "group": "O(Si), which leaves", "length_ang": 1.65, "bond_order": 0.69, "charge": -1.0, "hydrogen_bonds_accepted": 0}, {"atoms": "Si6–O5", "group": "O(P)", "length_ang": 1.67, "bond_order": 0.65, "charge": -0.98, "hydrogen_bonds_accepted": 0, "angle_from_the_leaving_atom": 120}, {"atoms": "Si6–O7", "group": "OH(Si)", "length_ang": 2.001, "bond_order": 0.33, "charge": -0.85, "hydrogen_bonds_accepted": 0, "angle_from_the_leaving_atom": 83}, {"atoms": "Si6–O9", "group": "O(Si)", "length_ang": 1.7, "bond_order": 0.61, "charge": -1.03, "hydrogen_bonds_accepted": 0, "angle_from_the_leaving_atom": 96}, {"atoms": "Si6–O13", "group": "OH", "length_ang": 1.667, "bond_order": 0.71, "charge": -0.88, "hydrogen_bonds_accepted": 1, "angle_from_the_leaving_atom": 120}]}, {"point": "intermediate 3", "what": "an adduct", "molecules": "Si₄H₁₂PO₈⁻ + 3 H₂O", "free_energy_at_25_C_kJ_per_mol": {"ωB97M-V": -32.5, "PBE0-D3(BJ)": -30.1, "r²SCAN-D4": -35.4, "LC-ωPBE-D3(BJ)": -28.9, "ωB97M-V in C-PCM": -30.9}, "energy_without_thermal_terms_by_ωB97M-V_kJ_per_mol": -122.2, "note": "It's the same molecule as intermediate 2, but for its conformer and any protons away from the centre, with a like group named as the one that leaves. So no saddle need be crossed between them.", "centre": "Si6", "centre's_charge": 1.88, "centre's_neighbours": [{"atoms": "Si6–O11", "group": "OH(Si), which leaves", "length_ang": 1.963, "bond_order": 0.35, "charge": -0.84, "hydrogen_bonds_accepted": 0}, {"atoms": "Si6–O5", "group": "O(P)", "length_ang": 1.662, "bond_order": 0.65, "charge": -0.98, "hydrogen_bonds_accepted": 0, "angle_from_the_leaving_atom": 90}, {"atoms": "Si6–O7", "group": "O(Si)", "length_ang": 1.659, "bond_order": 0.66, "charge": -1.0, "hydrogen_bonds_accepted": 0, "angle_from_the_leaving_atom": 82}, {"atoms": "Si6–O9", "group": "O(Si)", "length_ang": 1.711, "bond_order": 0.6, "charge": -1.03, "hydrogen_bonds_accepted": 0, "angle_from_the_leaving_atom": 175}, {"atoms": "Si6–O15", "group": "OH", "length_ang": 1.661, "bond_order": 0.73, "charge": -0.91, "hydrogen_bonds_accepted": 0, "angle_from_the_leaving_atom": 83}]}, {"point": "saddle 4", "what": "Between the two ends of its descents, Si6–O11 breaks.", "unstable_mode_per_cm": "103i", "that_mode_mostly_changes": ["Si6–O11"], "free_energy_at_25_C_kJ_per_mol": {"ωB97M-V": -32.5, "PBE0-D3(BJ)": -28.1, "r²SCAN-D4": -33.6, "LC-ωPBE-D3(BJ)": -26.1, "ωB97M-V in C-PCM": -31.5}, "energy_without_thermal_terms_by_ωB97M-V_kJ_per_mol": -118.8, "centre": "Si6", "centre's_charge": 1.9, "centre's_neighbours": [{"atoms": "Si6–O11", "group": "OH(Si), which leaves", "length_ang": 2.261, "bond_order": 0.21, "charge": -0.86, "hydrogen_bonds_accepted": 0}, {"atoms": "Si6–O5", "group": "O(P)", "length_ang": 1.639, "bond_order": 0.68, "charge": -0.98, "hydrogen_bonds_accepted": 0, "angle_from_the_leaving_atom": 85}, {"atoms": "Si6–O7", "group": "O(Si)", "length_ang": 1.639, "bond_order": 0.69, "charge": -1.0, "hydrogen_bonds_accepted": 0, "angle_from_the_leaving_atom": 78}, {"atoms": "Si6–O9", "group": "O(Si)", "length_ang": 1.677, "bond_order": 0.64, "charge": -1.03, "hydrogen_bonds_accepted": 0, "angle_from_the_leaving_atom": 176}, {"atoms": "Si6–O15", "group": "OH", "length_ang": 1.646, "bond_order": 0.75, "charge": -0.9, "hydrogen_bonds_accepted": 0, "angle_from_the_leaving_atom": 79}]}, "the products' complex"], "barrier_at_25_C_kJ_per_mol": {"ωB97M-V": 48.5, "PBE0-D3(BJ)": 52.8, "r²SCAN-D4": 50.8, "LC-ωPBE-D3(BJ)": 48.3, "ωB97M-V in C-PCM": 50.9}}, "net_reaction": {"about": "That bond's reaction with the neutral reagent, between separate molecules in the continuum with no explicit water, each at 1 mol/L but for water, which is pure. Against eight measured equilibria, ωB97M-V's net reactions are 28 kJ/mol (109%) too favourable for the four in which HF replaces a borate's OH, and 6 (47%) off on average for the rest.", "smiles": "O + O=P(O)(O)O[Si](O[SiH3])(O[SiH3])O[SiH3] >> O=P(O)(O)O[Si](O)(O[SiH3])O[SiH3] + O[SiH3]", "free_energy_at_25_C_kJ_per_mol": {"ωB97M-V": 1.2, "PBE0-D3(BJ)": 1.9, "r²SCAN-D4": 0.5, "LC-ωPBE-D3(BJ)": 4.0, "CCSD(T)": 3.5, "ωB97M-V in C-PCM": 1.4}, "energy_without_thermal_terms_by_ωB97M-V_kJ_per_mol": 19.6}, "other_saddles_or_held_points": {"about": "These are the structures' own B3LYP-D4 energies, with no thermal terms, above the reactants' complex. None is on the paths above.", "list": [{"between": ["the reactants' complex", "an adduct"], "is_a_saddle": true, "energy_kJ_per_mol": 42.0, "changing_bonds_ang": ["Si–O 2.23"]}, {"between": ["intermediate 3", "intermediate 1"], "is_a_saddle": true, "energy_kJ_per_mol": 64.7, "changing_bonds_ang": ["O–H 1.46", "O–H 1.27", "O–H 1.05", "O–H 1.15"]}, {"between": ["the products' complex", "an adduct"], "is_a_saddle": true, "energy_kJ_per_mol": 76.0, "changing_bonds_ang": ["O–H 1.56", "O–H 1.55", "O–H 1.02", "O–H 1.20", "O–H 1.02", "O–H 1.21"]}]}, "starts_in_the_search": 10263, "series": ["Si(OSiH₃)₂R–OSiH₃, in which what changes is the group R on the centre", "Si(OPO(OH)₂)(OSiH₃)₂–OSiH₃ with each etchant"], "structures_ang": {"the separate cluster": ["O 1.586 0.119 -1.741", "P 0.294 0.840 -2.313", "O -0.358 -0.110 -3.392", "O 0.498 2.179 -2.879", "O -0.641 0.775 -1.058", "Si -0.446 0.424 0.556", "O -1.804 0.864 1.280", "Si -3.263 0.453 1.939", "O -0.187 -1.156 0.706", "Si 0.298 -2.589 0.040", "O 0.787 1.284 1.123", "Si 2.431 1.414 1.262", "H -0.530 -1.027 -3.108", "H 2.381 0.144 -2.303", "H -3.384 1.135 3.246", "H -4.337 0.903 1.026", "H -3.325 -1.017 2.117", "H -0.095 -2.618 -1.389", "H 1.767 -2.717 0.167", "H -0.378 -3.677 0.780", "H 2.941 2.296 0.190", "H 2.716 2.009 2.587", "H 3.048 0.072 1.163"], "the reactants' complex": ["O 3.144 -1.096 -0.785", "P 2.131 -0.090 -1.216", "O 1.149 -0.800 -2.251", "O 2.600 1.241 -1.737", "O 1.157 0.264 0.033", "Si 0.155 -0.583 0.994", "O 0.968 -1.614 1.929", "Si 2.417 -2.118 2.541", "O -0.634 0.516 1.882", "Si -1.598 0.666 3.223", "O -0.930 -1.409 0.111", "Si -1.040 -2.832 -0.739", "O -2.669 0.715 -1.088", "O -0.772 0.766 -3.125", "O -1.217 2.813 -0.010", "O 0.589 2.961 -2.099", "H 0.403 -0.213 -2.601", "H 0.884 3.784 -2.515", "H 3.390 -1.002 2.527", "H 2.178 -2.558 3.934", "H 2.921 -3.253 1.738", "H -2.774 -0.224 3.086", "H -0.822 0.296 4.429", "H -2.024 2.079 3.295", "H 0.277 -3.503 -0.774", "H -1.513 -2.522 -2.105", "H -2.027 -3.695 -0.051", "H -2.310 -0.037 -0.587", "H -0.367 1.637 -2.913", "H -1.512 0.688 -2.475", "H -0.789 2.297 0.693", "H -0.527 2.919 -0.708", "H -2.241 1.504 -0.673", "H 1.404 2.400 -1.963"], "saddle 1": ["O 0.978 0.525 -3.354", "P 0.352 1.245 -2.209", "O -0.941 2.023 -2.545", "O 1.313 2.301 -1.538", "O -0.028 0.221 -1.069", "Si -1.005 0.225 0.311", "O -0.634 1.272 1.550", "Si 0.347 1.119 2.869", "O -2.367 -0.723 0.306", "Si -3.948 -0.524 -0.113", "O -0.053 -1.068 0.996", "Si -0.540 -2.518 1.594", "O -2.019 1.603 -0.443", "O 2.289 -1.767 -2.625", "O 2.557 -1.212 0.080", "O 3.269 1.357 -0.141", "H -1.580 1.937 -1.573", "H 3.145 -1.781 -3.079", "H -0.098 0.025 3.765", "H 1.759 0.898 2.478", "H 0.251 2.403 3.605", "H -4.619 -1.812 0.190", "H -4.599 0.546 0.680", "H -4.100 -0.239 -1.560", "H -1.052 -3.423 0.535", "H 0.658 -3.152 2.202", "H -1.574 -2.379 2.649", "H 2.477 -1.459 -0.872", "H 1.843 -0.943 -2.943", "H -2.069 2.385 0.127", "H 1.628 -1.144 0.400", "H 3.039 0.390 -0.015", "H 2.099 1.926 -1.004", "H 3.224 1.743 0.747"], "intermediate 1": ["O -1.012 -2.857 1.089", "P -1.359 -1.365 1.469", "O -2.821 -1.265 1.725", "O -0.535 -1.009 2.783", "O -0.832 -0.438 0.367", "Si 0.661 0.495 -0.154", "O 2.085 1.325 -0.695", "Si 2.359 2.865 -1.168", "O 1.371 0.134 1.333", "Si 2.923 0.449 1.836", "O -0.284 1.852 -0.302", "Si -1.850 2.250 0.011", "O 0.766 -0.635 -1.405", "O -1.691 -1.679 -2.472", "O 1.122 -3.147 -0.377", "O -3.972 -1.270 -0.808", "H -0.166 -3.003 0.549", "H 0.313 -0.571 2.504", "H 3.808 2.988 -1.475", "H 2.029 3.854 -0.110", "H 1.596 3.218 -2.394", "H 3.000 -0.117 3.205", "H 3.925 -0.227 0.982", "H 3.202 1.901 1.909", "H -2.201 2.012 1.431", "H -1.975 3.701 -0.272", "H -2.793 1.515 -0.863", "H 1.054 -2.291 -0.865", "H -3.646 -1.256 0.123", "H -0.896 -1.300 -2.047", "H 0.988 -3.837 -1.045", "H 1.476 -0.424 -2.031", "H -4.218 -0.350 -0.989", "H -2.428 -1.517 -1.845"], "saddle 2": ["O -0.502 1.800 2.567", "P -0.782 2.133 1.044", "O -2.069 1.383 0.607", "O -0.789 3.605 0.865", "O 0.387 1.442 0.235", "Si 0.662 -0.042 -0.557", "O 2.305 -0.052 -0.071", "Si 3.229 0.891 0.887", "O 1.033 -0.084 -2.177", "Si 2.463 -0.111 -2.998", "O -1.139 0.051 -1.142", "Si -1.682 -0.138 -2.703", "O 0.295 -1.421 0.296", "O -0.093 -0.791 2.951", "O -2.864 -0.755 2.244", "O -2.158 -2.633 0.362", "H -1.751 0.672 -0.325", "H -0.608 -1.807 0.181", "H 2.718 0.944 2.282", "H 4.594 0.306 0.915", "H 3.334 2.283 0.377", "H 3.287 1.084 -2.698", "H 3.240 -1.338 -2.703", "H 2.111 -0.101 -4.439", "H -3.163 -0.082 -2.614", "H -1.227 0.948 -3.601", "H -1.283 -1.457 -3.241", "H -2.693 0.051 1.708", "H 0.607 -1.045 3.571", "H 0.186 -1.121 2.062", "H -0.339 0.828 2.767", "H -2.031 -0.868 2.740", "H -2.536 -1.992 1.015", "H -2.744 -2.585 -0.408"], "the products' complex": ["O -0.609 1.321 2.449", "P 0.338 0.259 1.957", "O 1.775 0.868 1.659", "O 0.530 -0.962 2.802", "O -0.217 -0.181 0.512", "Si 0.344 -0.721 -0.928", "O -0.601 -1.944 -1.398", "Si -1.749 -3.038 -0.946", "O 1.854 -1.297 -0.752", "Si 3.440 -0.825 -0.738", "O -2.402 2.036 0.705", "Si -3.389 0.792 0.228", "O 1.801 3.047 0.205", "O -0.576 2.829 -1.141", "O 0.326 0.471 -2.021", "O 1.096 -3.299 1.475", "H 1.776 1.721 1.117", "H 2.496 2.927 -0.461", "H -2.877 -2.947 -1.901", "H -1.164 -4.397 -0.998", "H -2.225 -2.742 0.424", "H 4.032 -1.184 0.569", "H 3.547 0.633 -0.974", "H 4.143 -1.556 -1.818", "H -3.514 -0.214 1.310", "H -4.718 1.370 -0.084", "H -2.869 0.130 -0.995", "H -1.708 1.797 1.400", "H 0.897 -2.477 1.985", "H -1.308 2.638 -0.499", "H -0.909 3.510 -1.745", "H 0.955 3.046 -0.306", "H -0.036 1.361 -1.761", "H 1.524 -2.973 0.668"], "saddle 3": ["O 3.115 -1.103 -0.691", "P 1.784 -0.631 -1.156", "O 1.979 0.445 -2.295", "O 0.807 -1.720 -1.659", "O 1.013 0.107 0.011", "Si -0.574 0.464 0.489", "O -1.110 -1.111 -0.370", "Si -2.375 -2.095 0.092", "O -0.059 1.888 1.307", "Si 1.385 2.615 1.539", "O -1.240 -0.199 1.859", "Si -1.380 0.347 3.410", "O -1.531 1.284 -0.616", "O -0.361 1.194 -3.189", "O -0.607 -1.417 -4.053", "O 3.467 -1.117 2.055", "H 1.102 0.791 -2.680", "H -0.245 -1.523 -1.053", "H -2.642 -2.976 -1.072", "H -2.029 -2.939 1.257", "H -3.570 -1.274 0.379", "H 1.152 3.834 2.355", "H 2.336 1.742 2.277", "H 2.021 3.020 0.259", "H -2.074 -0.725 4.164", "H -2.192 1.585 3.482", "H -0.053 0.586 4.025", "H -1.543 2.238 -0.443", "H -0.612 0.325 -3.583", "H -0.874 1.247 -2.352", "H -0.067 -1.641 -3.263", "H -1.458 -1.858 -3.905", "H 3.344 -1.111 1.077", "H 3.092 -0.272 2.345"], "intermediate 2": ["O 3.120 -1.068 -0.673", "P 1.776 -0.650 -1.168", "O 1.974 0.491 -2.253", "O 0.860 -1.734 -1.720", "O 0.984 0.055 0.024", "Si -0.545 0.530 0.496", "O -1.192 -1.125 -0.423", "Si -2.436 -2.111 0.124", "O -0.013 1.923 1.311", "Si 1.437 2.641 1.557", "O -1.255 -0.171 1.811", "Si -1.425 0.285 3.389", "O -1.492 1.313 -0.630", "O -0.373 1.183 -3.234", "O -0.578 -1.447 -4.035", "O 3.554 -1.061 2.036", "H 1.107 0.805 -2.672", "H -0.450 -1.514 -1.025", "H -2.747 -3.023 -1.002", "H -2.031 -2.911 1.299", "H -3.601 -1.258 0.429", "H 1.203 3.876 2.343", "H 2.358 1.762 2.325", "H 2.095 3.005 0.276", "H -2.141 -0.821 4.066", "H -2.224 1.528 3.504", "H -0.104 0.481 4.031", "H -1.504 2.272 -0.489", "H -0.603 0.299 -3.607", "H -0.880 1.240 -2.395", "H -0.032 -1.638 -3.234", "H -1.424 -1.890 -3.872", "H 3.389 -1.052 1.063", "H 3.193 -0.217 2.347"], "intermediate 3": ["O -0.518 3.233 -0.520", "P 0.555 2.199 -0.309", "O 0.799 2.096 1.264", "O 1.855 2.409 -1.037", "O 0.029 0.759 -0.739", "Si -1.091 -0.456 -0.564", "O -0.713 -1.665 0.507", "Si 0.036 -3.128 0.360", "O -0.573 -1.316 -1.950", "Si 0.552 -1.068 -3.109", "O -1.753 0.400 1.074", "Si -1.511 -0.206 2.627", "O -2.762 2.720 0.759", "O 2.560 0.203 1.850", "O -2.639 -0.187 -1.104", "O 3.639 0.430 -0.639", "H 1.456 1.383 1.528", "H -1.967 3.031 0.232", "H 0.167 -3.667 1.734", "H -0.772 -4.064 -0.456", "H 1.384 -2.982 -0.238", "H 1.930 -1.076 -2.556", "H 0.443 -2.176 -4.091", "H 0.341 0.218 -3.823", "H -2.028 0.864 3.514", "H -0.084 -0.433 2.916", "H -2.304 -1.434 2.839", "H -2.232 1.305 0.973", "H 3.386 -0.295 -1.231", "H 2.084 -0.635 1.955", "H 3.003 0.148 0.963", "H -3.507 2.717 0.139", "H -2.766 -0.491 -2.015", "H 3.002 1.165 -0.854"], "saddle 4": ["O -0.602 3.116 -0.626", "P 0.520 2.156 -0.354", "O 0.777 2.153 1.219", "O 1.806 2.377 -1.103", "O 0.072 0.661 -0.679", "Si -1.054 -0.530 -0.714", "O -0.816 -1.718 0.388", "Si -0.008 -3.158 0.407", "O -0.541 -1.324 -2.100", "Si 0.636 -1.102 -3.220", "O -1.839 0.405 1.189", "Si -1.505 -0.223 2.691", "O -2.769 2.833 0.867", "O 2.549 0.277 1.851", "O -2.588 -0.131 -1.156", "O 3.640 0.455 -0.642", "H 1.438 1.456 1.512", "H -1.997 3.035 0.264", "H 0.005 -3.622 1.813", "H -0.700 -4.156 -0.442", "H 1.383 -2.977 -0.073", "H 1.984 -1.209 -2.606", "H 0.490 -2.163 -4.244", "H 0.514 0.226 -3.872", "H -1.923 0.796 3.688", "H -0.064 -0.498 2.862", "H -2.280 -1.463 2.924", "H -2.260 1.314 1.114", "H 3.418 -0.294 -1.216", "H 2.067 -0.557 1.958", "H 2.997 0.212 0.968", "H -3.553 2.845 0.298", "H -2.783 -0.355 -2.078", "H 2.985 1.164 -0.887"]}, "run_times": ["search by a learned potential (OrbMol-v2) plus a model of solvation (34 atoms): 1,078 s on 32 vCPUs (AMD EPYC).", "convergence of saddles, with the descents to their ends, by B3LYP-D4 in C-PCM water, in PySCF, 7 runs (34 atoms): 897 to 2,035 s each on 16 vCPUs (AMD EPYC, Intel Xeon).", "relaxation of the lowest candidates by B3LYP-D4 in C-PCM water, in PySCF, 5 runs (34 atoms): 574 to 1,218 s each on 16 vCPUs (AMD EPYC).", "vibrations by B3LYP-D4 in C-PCM water, in PySCF, 18 runs (34 atoms): 601 to 1,446 s each on 32 vCPUs (AMD EPYC, Intel Xeon).", "def2-TZVPD single points in PySCF, in four functionals in SMD water, and in ωB97M-V also in C-PCM and a vacuum, 10 runs (34 atoms): 1,105 to 1,631 s each on 8 vCPUs (AMD EPYC).", "search by a learned potential (OrbMol-v2) plus a model of solvation, 3 runs (11 to 23 atoms): 298 to 487 s each on 16 vCPUs (AMD EPYC).", "relaxation of the lowest candidates by B3LYP-D4 in C-PCM water, in PySCF, 2 runs (20 to 23 atoms): 309 to 603 s each on 8 vCPUs (AMD EPYC).", "vibrations by B3LYP-D4 in C-PCM water, in PySCF, 2 runs (20 to 23 atoms): 582 to 815 s each on 16 vCPUs (AMD EPYC).", "relaxation of the lowest candidates by B3LYP-D4 in C-PCM water, in PySCF, 3 runs (3 to 11 atoms): 17 to 108 s each on 4 vCPUs (AMD EPYC).", "vibrations by B3LYP-D4 in C-PCM water, in PySCF, 3 runs (3 to 11 atoms): 7 to 101 s each on 4 vCPUs (AMD EPYC).", "search by a learned potential (OrbMol-v2) plus a model of solvation, 2 runs (3 to 6 atoms): 10 to 18 s each on 4 vCPUs (AMD EPYC).", "def2-TZVPD single points in PySCF, in four functionals in SMD water, and in ωB97M-V also in C-PCM and a vacuum, 5 runs (3 to 23 atoms): 18 to 795 s each on 4 vCPUs (AMD EPYC)."]}